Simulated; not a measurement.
{"formula": "C3H10Cd2N2Se2", "space_group": "Cmc2_1", "property": "effective masses", "method": {"name": "r²SCAN+rVV10 without spin–orbit coupling or phonons, as the bare bands' conductivity masses, averaged over each edge's carriers at 300 K", "program": "The DFT code and BoltzTraP2 26.3.1", "known_error": "In our tests against HSE06 with spin–orbit coupling, r²SCAN's mean masses were 8% off for the electrons of 12 semiconductors and 13% off for the holes of nine, which were mostly too light."}, "notes": ["A carrier's mass is the harmonic mean over directions.", "The distance to the next band is the least at one k-point, among the states within 0.1 eV of the edge.", "Coordinates of k are in the reciprocal axes of the conventional cell.", "The remaining notes are on the crystal's structure and ground state.", "The gap in r²SCAN+rVV10 is typically 20 to 30% too narrow, by our tests."], "values": {"electron_mass_mₑ": 0.55, "electron_masses_by_direction_mₑ": {"along c": 0.36, "along b": 0.39, "along a": 6.2}, "electron_density_of_states_mass_mₑ": 0.79, "effective_density_of_conduction_states_at_300_K_per_cm3": 1.7e+19, "conduction_bottom_at": "zone-boundary point k = (1, 0, 0)", "distance_to_the_next_conduction_band_eV": 1.43, "hole_mass_mₑ": 2.7, "hole_masses_by_direction_mₑ": {"along c": 1.6, "along b": 2.2, "along a": 24}, "hole_density_of_states_mass_mₑ": 3.9, "effective_density_of_valence_states_at_300_K_per_cm3": 1.9e+20, "valence_top_at": "zone-boundary point k = (1, 0, 0)", "distance_to_the_next_valence_band_eV": 0.0}, "structure": {"cell": {"a": 20.59, "b": 6.852, "c": 6.744}, "sites": [["N", "8b", 0.1224, 0.1885, 0], ["H", "4a", 0, 0.0124, 0], ["H", "4a", 0, 0.2047, 0.1745], ["H", "8b", 0.0605, 0.2254, 0.7596], ["H", "8b", 0.0599, 0.4166, 0.9327], ["H", "8b", 0.1258, 0.2182, 0.1482], ["H", "8b", 0.1276, 0.0409, 0.9844], ["Cd", "8b", 0.21, 0.3489, 0.8524], ["C", "4a", 0, 0.1719, 0.0152], ["C", "8b", 0.0605, 0.2573, 0.9187], ["Se", "8b", 0.1798, 0.2956, 0.4757]], "relaxed_in": "r²SCAN+rVV10", "starting_structure": "a measured one from the Crystallography Open Database"}, "ground_state": {"method": "r²SCAN+rVV10", "program": "dft", "energy_above_hull_meV_per_atom": 54, "magnetic_order": "none"}, "run_times": {"this_property": ["r²SCAN+rVV10 single point with band energies, 6 runs (38 atoms, 24 k-points): from 19 s (bands at 33 k-points) to 95 s (bands at 320 k-points) on 16 vCPUs (AMD EPYC), summing to 6.3 min.", "BoltzTraP2, band interpolation and Boltzmann transport (38 atoms, 5 bands, 545 irreducible k-points): 9 s on 4 vCPUs (Intel Xeon).", "Together these used 1.7 vCPU-hours."]}}